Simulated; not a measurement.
{"formula": "Ba2YbTaO6", "space_group": "Fm-3m", "property": "relaxed structure and ground state", "method": {"name": "r²SCANh", "program": "dft", "in_general": "The crystal is relaxed with density functional theory in a plane-wave PAW code, using r²SCANh, a hybrid of r²SCAN with a tenth of exact exchange, with spin. DFT starts from a learned potential's guess (PET-MAD or PET-OMat) where that lies near the starting structure, and from the starting structure too where the guess goes far. A few collinear magnetic orders are tried wherever a moment survives, and the relaxation keeps the starting symmetry unless such an order lowers it. All this is at 0 K, for perfectly ordered crystals, without zero-point energy, spin–orbit coupling, a Hubbard U or long-range dispersion forces. Here r²SCAN relaxes each crystal first and searches its magnetic orders. r²SCANh then relaxes it again on a coarser k-mesh, and its energy is corrected to the usual mesh by the change that r²SCAN shows between the two. That leaves an error of about 2 meV per atom in an insulator, and up to 20 in a metal. Where both functionals give a crystal no moments and a gap of over 0.15 eV, and r²SCAN shows that the coarser mesh displaces its structure, that is corrected in the same way."}, "notes": ["Yb's 4f electrons are in the valence. Functionals often place such levels poorly, and we haven't tested r²SCANh on them."], "structure": {"cell": {"a": 8.385}, "sites": [["Ba", "8c", 0.25, 0.25, 0.25], ["Yb", "4a", 0, 0, 0], ["Ta", "4b", 0.5, 0.5, 0.5], ["O", "24e", 0.2627, 0, 0]], "relaxed_in": "r²SCANh", "starting_structure": "a measured one from the Crystallography Open Database", "before_relaxation": {"space_group": "Fm-3m", "cell": {"a": 8.39}, "sites": [["Ba", "8c", 0.25, 0.25, 0.25], ["Yb", "4a", 0, 0, 0], ["Ta", "4b", 0.5, 0.5, 0.5], ["O", "24e", 0.263, 0, 0]]}}, "values": {"volume_Å3_per_atom": 14.74, "density_g_per_cm3": 8.17, "formation_energy_eV_per_atom": -3.435, "band_gap_eV": 3.37, "least_direct_gap_eV": 3.49, "magnetic_order": "ferromagnetic", "net_spin_moment_μB_per_formula_unit": 1.0, "largest_atomic_spin_moment_μB": 0.98}, "measured": ["Measured at an unlisted temperature: a = 8.390 Å (Taira and Hinatsu, Journal of Solid State Chemistry 150, 31, 2000; COD 1522005). The relaxed volume is 0.2% smaller. In the measured cell, the relaxed fractional coordinates put every atom within 0.01 Å of its measured place."], "notes_on_the_results": {"notes": ["Relaxed Ba₂YbTaO₆: space group Fm-3m, 10 atoms in the primitive cell, 14.74 Å³ per atom, 8.17 g/cm³", "Neighbours: Ba has 12 O at 2.97 Å [BaO₁₂ cuboctahedron]. Yb has 6 O at 2.20 Å [YbO₆ octahedron]. Ta has 6 O at 1.99 Å [TaO₆ octahedron]. O has 1 Ta at 1.99 Å, 1 Yb at 2.20 Å and 4 Ba at 2.97 Å. The shortest Ba–Yb distance is 3.63 Å and Ba–Ta 3.63 Å.", "Formation energy: −3.435 eV per atom, from bcc Ba (space group Im-3m), fcc Yb (space group Fm-3m), bcc Ta (space group Im-3m) and O₂ molecules.", "Magnetism: undecided, since r²SCANh can't rank its best parallel and opposed orders. The results here are for the one that is ferromagnetic, with a net moment of 1.00 μB per formula unit (μ₀M = 0.079 T). The moments within atomic spheres, whose radii are about 0.4 of each atom's shortest bond and so grow with it, are Yb 0.98 μB. r²SCAN searched the magnetic orders from 11 collinear starts, and its best with opposed spins was then relaxed in r²SCANh, as were parallel spins. In r²SCANh it lies 0.1 meV per Yb below them, which is too little to rank them. In r²SCAN itself, the best order with opposed spins lies 1.1 meV per Yb above parallel spins.", "r²SCAN had relaxed the crystal to 14.81 Å³ per atom.", "Band gap (r²SCANh): 3.37 eV, indirect, from Γ to L. Both edges belong to the minority spin. The least direct gap within one spin is 3.49 eV, at Γ. On this structure r²SCAN's gap is 0.88 eV, and its least direct gap within one spin is 1.06 eV."]}, "run_times": {"this_calculation": ["r²SCAN single point, 17 runs: from 4 s (10 atoms, 5×5×5 k-mesh, light settings) to 2.3 min (20 atoms, 32 k-points, spin-polarised) on 4 vCPUs (Intel Xeon), summing to 12 min.", "r²SCAN single point, 5 runs (20 atoms, spin-polarised): from 16 s (64 k-points, light settings) to 1.9 min (147 k-points) on 16 vCPUs, summing to 5.7 min.", "r²SCAN relaxation, 3 runs (spin-polarised): from 27 s (10 atoms, 7×7×7 k-mesh, 6 steps) to 83 s (20 atoms, 150 k-points, 6 steps) on 16 vCPUs, summing to 2.5 min.", "r²SCANh single point, 5 runs (spin-polarised): from 36 s (10 atoms, 4×4×4 k-mesh) to 13 min (20 atoms, 32 k-points) on 16 vCPUs, summing to 21 min.", "PBEsol+U single point, 3 runs (spin-polarised): from 20 s (10 atoms, 16 k-points) to 5.7 min (20 atoms, 15 k-points) on 4 vCPUs (Intel Xeon), summing to 6.5 min.", "r²SCANh relaxation, 2 runs (spin-polarised, 6 steps): 2.9 min (10 atoms, 4×4×4 k-mesh) and 16 min (20 atoms, 32 k-points) on 16 vCPUs (AMD EPYC).", "r²SCAN single point with band energies, 2 runs (10 atoms, 7×7×7 k-mesh, spin-polarised): 22 s (bands at 35 k-points) and 46 s (bands at 102 k-points) on 16 vCPUs (AMD EPYC).", "r²SCANh single point with band energies (10 atoms, 4×4×4 k-mesh, bands at 2 k-points, spin-polarised): 2.1 min on 16 vCPUs (AMD EPYC).", "Together these used 15 vCPU-hours."]}}